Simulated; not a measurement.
{"material": "amorphous SiO₂/largely crystalline HfO₂ with an oxide layer of 75% Mg and 25% Ga", "family": "dipole layers between amorphous silica and largely crystalline hafnia", "design": {"dopant": "Ga", "codopant": "Mg", "share": 75}, "added_cations_1e14_per_cm2": {"Ga": 1.81, "Mg": 5.44}, "method": "Learned potentials made this structure. NEP89 quenched the two films, and PET-MAD relaxed them, and then, with every mass set to 25 u, melted the middle of the stack at 5000 K, held it at 3200 K for 4.5 ps, cooled it to 1400 K in 9 ps and then to 100 K, and relaxed it. r²SCAN at 500 eV (PAW, Γ point, dipole correction) then relaxed it for up to 12 steps, towards 0.12 eV/Å. Atoms tagged 0 stayed where the potentials put them, and those tagged 2 moved as one body. The undoped stacks' and crystalline oxides' values were calculated beforehand in the DFT code, with the same PAW files. A threshold shift is the vacuum step of a blank, which is the same stack with a layer of HfO₂, less this stack's.", "check_against_measurements": "This method missed its check: for six elements, differences between mean shifts were 0.32 V off, where 0.25 was allowed and predicting no change gives 0.44. That supports a large change's direction, and not its size. The other quantities are unchecked. No measured shift was compared for Ga.", "limits": "There is no silicon channel, gate metal or fixed charge, and the layer was put at the interface by hand. The potentials have no explicit long-range electrostatics. PET-MAD's energies favour large dipoles more than r²SCAN's do, so it probably exaggerates differences between layers. The slab's free faces can set its gap. The melt's height is fixed by an assumed volume for each oxide, which the added thickness mostly repeats.", "note": "This is one small glass. Its step scatters from glass to glass by 0.6 to 1.2 V, depending on the layer, so only the mean of many is a prediction. A state's shares are as the DFT code divides it among the atoms, and another division would give other shares.", "zero_of_the_shifts": "The blank only adds HfO₂ to HfO₂, which should shift nothing, yet its vacuum step lies 0.26 ± 0.05 V from that of the stack with no layer, for an unknown cause. So the zero of these shifts is unsure by about that much, and those from the blank were mostly more negative than the measured ones. This layer's mean shift is negative from the blank and positive from the stack with no layer, so the calculation doesn't show which way it moves a threshold.", "threshold_shift_of_all_cells_V": {"mean": -0.257, "standard_error": 0.077, "cells": 128, "mean_from_the_stack_with_no_layer": 0.007}, "r2SCAN": {"vacuum_step_hafnia_less_silica_eV": -1.206, "slab_gap_eV": 4.409, "highest_filled_state_shares": {"Si": 0.0, "O": 0.95, "Hf": 0.05, "Mg": 0.0, "Ga": 0.0}, "lowest_empty_state_shares": {"Si": 0.03, "O": 0.47, "Hf": 0.43, "Mg": 0.03, "Ga": 0.04}, "threshold_shift_V": -0.273, "largest_force_left_eV_per_angstrom": 0.11, "dopants": {"Ga": {"effective_coordination_number": 3.93, "oxygen_bond_angstrom": 1.846, "share_of_its_oxygens_on_Si": 0.71, "share_of_its_oxygens_on_Hf": 0.29}, "Mg": {"effective_coordination_number": 4.01, "oxygen_bond_angstrom": 2.015, "share_of_its_oxygens_on_Si": 0.36, "share_of_its_oxygens_on_Hf": 0.77}}, "Si_O_Si_bridges": 40, "oxygens_on_one_Si": 16, "O_O_bonds": 0}, "structure_from_the_learned_potentials": {"cell_angstrom": [10.5, 10.5, 28.0], "elements": "Si O Si O O O O O O Si O O Si O O O Si O O O Si O O O Si O O O O O Si O Si Si Si Si Si Si O O O O O Si Si O O O Si O O Si O Si Si O O Si O Si O O O O Si O O O O O Si O O Hf O O O O O O O O Hf Hf O Hf O O Hf O O O O O O O O O Hf Hf Hf Hf Hf Hf Hf O Hf O O O O O Hf Hf Hf Hf O O O Hf O O O Hf O O O Hf O O O O O Hf Hf O O O O Hf O Hf O O O Mg Mg O Mg O Ga O O Ga Mg O O O Mg O Mg", "tags": "00101001100001000111111100000101000011100011011011010110011001000110111021122122111211212121211222121211122111121121221122221122221212211212122111111111111111111", "positions_angstrom": [[4.132, 8.754, 5.921], [2.688, 8.373, 5.219], [9.513, 0.481, 15.311], [7.721, 10.191, 6.282], [2.374, 10.229, 17.016], [3.812, 10.216, 6.529], [1.936, 1.716, 6.04], [5.289, 4.764, 10.632], [5.946, 8.03, 10.708], [5.612, 3.394, 6.633], [0.353, 2.418, 8.129], [10.269, 0.332, 6.636], [8.254, 7.881, 8.457], [9.659, 2.968, 10.272], [8.756, 3.938, 7.892], [3.432, 5.638, 8.34], [9.342, 2.672, 8.723], [2.335, 0.571, 10.699], [1.047, 8.84, 11.498], [6.893, 2.685, 10.619], [4.537, 8.825, 10.536], [1.733, 5.419, 15.29], [8.85, 2.951, 12.575], [1.538, 6.539, 10.236], [0.407, 1.832, 6.591], [3.043, 1.366, 8.309], [9.001, 9.326, 8.44], [4.945, 4.82, 6.21], [0.233, 7.231, 5.541], [8.049, 8.924, 11.984], [9.237, 6.753, 5.979], [3.57, 7.915, 9.644], [8.638, 3.799, 6.265], [2.546, 6.866, 8.964], [3.883, 5.871, 6.784], [1.753, 7.31, 6.067], [1.171, 7.221, 11.697], [7.252, 2.504, 12.204], [4.336, 2.332, 10.296], [9.83, 2.774, 5.764], [2.514, 5.866, 5.889], [5.71, 3.415, 8.237], [10.436, 0.793, 11.639], [1.342, 10.408, 11.808], [7.04, 8.724, 6.063], [0.162, 3.47, 16.892], [8.244, 1.553, 15.565], [8.46, 1.379, 8.245], [5.541, 3.351, 9.889], [8.992, 10.02, 14.127], [4.424, 7.41, 6.809], [7.412, 7.635, 11.242], [5.634, 8.903, 5.259], [3.936, 3.13, 15.827], [10.231, 2.408, 11.702], [9.16, 6.843, 7.602], [8.917, 5.226, 5.552], [3.59, 0.993, 9.782], [8.258, 7.276, 9.925], [3.354, 1.25, 6.741], [6.888, 8.104, 7.585], [10.263, 6.635, 12.351], [7.098, 3.296, 5.968], [4.581, 2.198, 6.229], [8.854, 0.055, 7.395], [4.665, 10.262, 9.776], [7.212, 0.939, 12.637], [1.863, 7.658, 7.686], [7.386, 6.247, 12.112], [5.439, 3.151, 16.633], [7.645, 9.946, 13.184], [8.114, 7.74, 5.316], [9.007, 1.559, 22.726], [6.82, 1.568, 17.215], [7.869, 5.009, 19.114], [6.198, 1.556, 22.777], [9.008, 5.061, 22.724], [10.133, 10.247, 16.622], [1.268, 3.307, 20.965], [3.763, 8.557, 22.727], [5.151, 0.791, 17.804], [2.619, 6.891, 17.088], [1.224, 8.498, 17.239], [10.302, 10.306, 22.353], [4.988, 8.525, 18.408], [6.506, 5.059, 17.452], [3.758, 1.564, 22.722], [2.559, 5.164, 19.082], [7.635, 1.558, 21.254], [10.398, 5.058, 18.874], [3.799, 6.806, 20.768], [2.524, 8.496, 19.082], [9.013, 8.559, 22.727], [1.912, 0.191, 13.289], [5.033, 6.234, 16.625], [3.755, 5.061, 22.728], [6.197, 5.057, 22.778], [3.792, 3.314, 20.768], [9.392, 3.341, 15.379], [5.052, 6.808, 22.353], [0.5, 6.666, 14.412], [2.386, 5.059, 21.252], [9.326, 3.34, 18.704], [9.137, 6.794, 18.617], [3.995, 6.784, 18.619], [6.518, 3.308, 20.964], [10.304, 6.808, 22.349], [10.296, 1.532, 18.641], [1.073, 8.409, 15.195], [7.917, 8.518, 19.18], [7.599, 10.212, 17.257], [9.044, 3.306, 20.77], [1.377, 5.138, 17.414], [3.689, 6.292, 15.108], [7.634, 5.058, 21.253], [3.726, 10.23, 18.631], [9.047, 10.306, 20.769], [0.948, 5.058, 22.775], [4.071, 4.324, 14.764], [9.143, 10.27, 18.598], [0.947, 1.557, 22.78], [6.204, 8.559, 22.779], [6.521, 10.307, 20.961], [5.047, 3.308, 22.351], [10.328, 8.613, 18.672], [6.431, 9.286, 13.996], [6.523, 6.809, 20.967], [5.055, 10.306, 22.352], [1.271, 10.308, 20.965], [3.797, 10.304, 20.77], [8.043, 3.596, 16.98], [9.047, 6.809, 20.767], [9.48, 5.103, 14.476], [2.39, 8.559, 21.253], [2.384, 1.558, 21.254], [5.16, 5.05, 18.869], [3.86, 8.369, 14.926], [1.274, 6.81, 20.959], [0.01, 6.696, 16.95], [10.298, 3.306, 22.353], [0.081, 1.688, 14.868], [7.639, 8.558, 21.254], [0.954, 8.556, 22.776], [2.743, 1.536, 19.1], [4.036, 9.063, 12.043], [1.855, 2.083, 13.806], [2.621, 9.893, 14.932], [7.754, 1.738, 18.995], [6.716, 8.5, 17.591], [7.626, 6.749, 17.238], [5.772, 5.216, 12.336], [2.054, 6.857, 13.044], [6.484, 3.643, 13.058], [4.939, 8.387, 13.457], [1.498, 1.636, 17.518], [2.856, 3.49, 17.062], [4.97, 6.469, 13.431], [3.302, 1.806, 15.143], [3.798, 3.446, 18.84], [0.914, 3.135, 12.459], [8.977, 5.164, 12.561]]}, "structure_after_r2SCAN": {"cell_angstrom": [10.5, 10.5, 28.0], "elements": "Si O Si O O O O O O Si O O Si O O O Si O O O Si O O O Si O O O O O Si O Si Si Si Si Si Si O O O O O Si Si O O O Si O O Si O Si Si O O Si O Si O O O O Si O O O O O Si O O Hf O O O O O O O O Hf Hf O Hf O O Hf O O O O O O O O O Hf Hf Hf Hf Hf Hf Hf O Hf O O O O O Hf Hf Hf Hf O O O Hf O O O Hf O O O Hf O O O O O Hf Hf O O O O Hf O Hf O O O Mg Mg O Mg O Ga O O Ga Mg O O O Mg O Mg", "tags": "00101001100001000111111100000101000011100011011011010110011001000110111021122122111211212121211222121211122111121121221122221122221212211212122111111111111111111", "positions_angstrom": [[4.132, 8.754, 5.921], [2.688, 8.373, 5.219], [9.251, 0.479, 15.067], [7.721, 10.191, 6.282], [1.932, 10.235, 16.648], [3.812, 10.216, 6.529], [1.936, 1.716, 6.04], [5.19, 4.74, 10.602], [5.824, 7.921, 10.568], [5.612, 3.394, 6.633], [0.353, 2.418, 8.129], [10.269, 0.332, 6.636], [8.254, 7.881, 8.457], [9.528, 3.076, 10.266], [8.756, 3.938, 7.892], [3.432, 5.638, 8.34], [9.342, 2.672, 8.723], [2.278, 0.505, 10.598], [0.919, 8.793, 11.31], [6.813, 2.671, 10.581], [4.497, 8.844, 10.491], [1.279, 5.371, 14.97], [8.672, 2.737, 12.551], [1.517, 6.461, 10.18], [0.407, 1.832, 6.591], [3.043, 1.366, 8.309], [9.001, 9.326, 8.44], [4.945, 4.82, 6.21], [0.233, 7.231, 5.541], [7.841, 8.842, 11.874], [9.237, 6.753, 5.979], [3.461, 7.986, 9.641], [8.638, 3.799, 6.265], [2.546, 6.866, 8.964], [3.883, 5.871, 6.784], [1.753, 7.31, 6.067], [1.064, 7.186, 11.579], [7.053, 2.394, 12.163], [4.274, 2.317, 10.31], [9.83, 2.774, 5.764], [2.514, 5.866, 5.889], [5.71, 3.415, 8.237], [10.298, 0.759, 11.357], [1.187, 10.361, 11.609], [7.04, 8.724, 6.063], [-0.268, 3.483, 16.579], [7.949, 1.504, 15.243], [8.46, 1.379, 8.245], [5.464, 3.339, 9.864], [8.873, 10.026, 13.834], [4.424, 7.41, 6.809], [7.261, 7.526, 11.149], [5.634, 8.903, 5.259], [3.572, 3.203, 15.488], [10.057, 2.336, 11.624], [9.16, 6.843, 7.602], [8.917, 5.226, 5.552], [3.57, 0.971, 9.766], [8.202, 7.209, 9.89], [3.354, 1.25, 6.741], [6.888, 8.104, 7.585], [10.114, 6.601, 12.125], [7.098, 3.296, 5.968], [4.581, 2.198, 6.229], [8.854, 0.055, 7.395], [4.675, 10.271, 9.726], [6.902, 0.82, 12.505], [1.863, 7.658, 7.686], [7.242, 6.139, 12.004], [5.049, 3.227, 16.294], [7.448, 9.872, 13.056], [8.114, 7.74, 5.316], [8.46, 1.582, 22.331], [6.373, 1.569, 16.82], [7.362, 5.016, 18.721], [5.651, 1.58, 22.381], [8.461, 5.084, 22.328], [9.737, 10.163, 16.375], [0.721, 3.331, 20.569], [3.216, 8.581, 22.332], [4.692, 0.823, 17.419], [2.13, 6.897, 16.737], [0.758, 8.52, 16.941], [9.755, 10.329, 21.957], [4.492, 8.546, 18.036], [6.016, 5.058, 17.086], [3.211, 1.587, 22.327], [2.063, 5.172, 18.717], [7.088, 1.582, 20.858], [9.885, 5.116, 18.482], [3.252, 6.83, 20.372], [2.011, 8.545, 18.701], [8.467, 8.583, 22.331], [1.645, 0.169, 13.107], [4.524, 6.212, 16.312], [3.208, 5.084, 22.332], [5.65, 5.08, 22.382], [3.246, 3.338, 20.372], [8.998, 3.326, 15.03], [4.505, 6.831, 21.958], [0.045, 6.67, 14.238], [1.84, 5.082, 20.856], [8.837, 3.366, 18.322], [8.615, 6.811, 18.218], [3.528, 6.788, 18.236], [5.971, 3.332, 20.568], [9.758, 6.831, 21.953], [9.757, 1.533, 18.254], [0.755, 8.413, 14.885], [7.372, 8.526, 18.779], [7.135, 10.22, 16.874], [8.497, 3.33, 20.374], [0.909, 5.149, 17.063], [3.203, 6.312, 14.724], [7.088, 5.082, 20.857], [3.259, 10.271, 18.246], [8.5, 10.33, 20.374], [0.401, 5.082, 22.379], [3.669, 4.358, 14.37], [8.633, 10.243, 18.247], [0.401, 1.58, 22.385], [5.657, 8.583, 22.383], [5.974, 10.33, 20.566], [4.5, 3.332, 21.955], [9.812, 8.566, 18.348], [6.347, 9.184, 14.0], [5.976, 6.833, 20.571], [4.508, 10.33, 21.956], [0.724, 10.332, 20.569], [3.251, 10.328, 20.375], [7.617, 3.612, 16.56], [8.501, 6.833, 20.371], [9.094, 5.08, 14.139], [1.843, 8.582, 20.858], [1.837, 1.582, 20.858], [4.688, 5.07, 18.537], [3.635, 8.369, 14.761], [0.727, 6.833, 20.564], [-0.482, 6.727, 16.494], [9.751, 3.33, 21.958], [-0.129, 1.657, 14.768], [7.093, 8.582, 20.859], [0.408, 8.58, 22.381], [2.221, 1.566, 18.692], [4.042, 9.145, 11.997], [1.617, 2.034, 13.664], [2.313, 9.786, 14.678], [7.224, 1.78, 18.604], [6.198, 8.516, 17.138], [7.132, 6.759, 16.828], [5.614, 5.141, 12.33], [1.882, 6.865, 12.962], [6.33, 3.541, 13.047], [4.839, 8.358, 13.411], [0.968, 1.63, 17.11], [2.452, 3.583, 16.668], [4.791, 6.47, 13.287], [3.09, 1.802, 14.88], [3.31, 3.472, 18.465], [0.687, 3.122, 12.384], [8.892, 5.069, 12.175]]}, "run_times": ["melt and quench of 2 cells with the learned potential PET-MAD, 64 runs (161 atoms): 2,047 to 5,762 s each on 4 vCPUs (AMD EPYC, Intel Xeon).", "r²SCAN relaxation, 128 runs (161 atoms): 95 to 1,109 s each on 16 vCPUs (AMD EPYC, Intel Xeon).", "HSE06 single point, 4 runs (161 atoms): 437 to 727 s each on 16 vCPUs (AMD EPYC, Intel Xeon)."]}